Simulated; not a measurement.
{"step": "SiCl3CH3* → SiCl2CH3* + Cl*", "face": "NiSi₂(111)", "about": "Part of a network of reactions for the thermal atomic layer deposition of NiSi2 on itself. The slab was cut from the crystal at rev-vdW-DF2's lattice (a = 5.437 Å), and is 10.9 Å thick, with its lowest 50% of atoms held and Si outermost. In rev-vdW-DF2 it had the lowest surface energy of 18 endings of 9 low-index faces that aren't polar, each in its smallest cell, at chemical potentials midway between those of the film's equilibria with its two neighbouring solids. In rev-vdW-DF2's tests of this slab with Cl, CO and an adatom, a finer k-mesh than the energies' moved an energy of adsorption by up to 0.02 eV (2.5%), a wider cell (where the site was the same) by 0.009 eV (1.1%), and more held layers by 0.01 eV (1.2%), where the percentages are of those energies' mean size.", "method": "Plane-wave PAW DFT in our DFT code. rev-vdW-DF2 made the structures and vibrations, from starts that learned potentials proposed, and r²SCAN+rVV10, optB88-vdW and RPBE are single points on those structures. optB88-vdW is close kin to rev-vdW-DF2, so their agreement shows little, and RPBE has no dispersion, so it binds large fragments too weakly. A star marks what is adsorbed. Each fragment is alone in its cell on a clean face, where a film that grows is crowded and rough. Energies are electronic, with no zero-point energy unless they say so. The slab is Ni36Si72, with its lowest 54 atoms held, in a cell of 1.15 nm² by 30 Å, with a dipole correction. Its k-mesh is 2×2 shifted for structures and 3×3 shifted for energies, which are extrapolated from a Gaussian smearing of 0.2 eV. Each energy had a search for lower electronic states. rev-vdW-DF2's also tested for a magnet, and the other methods have spin only where it found one. Wavenumbers are with the slab held still, so by the reduced mass the stretch of a bond to one of its atoms is too low, by up to about half where that atom is much the lighter. Reactants and products are each at their lowest found, and apart, from runs that aren't among those timed here. For a metal complex that any cycle doses, a whole silane, H2, O2, O3 and N2O, that is only among the forms in which it lands from the gas. Free molecules and solids were relaxed in rev-vdW-DF2 too, in cells and meshes of their own, and each method has one cutoff for them and the slab. Atoms count as bonded within 1.22 times the sum of their covalent radii plus 0.1 Å, and hollows of different stacking aren't told apart.", "search": "The learned potential PET-MAD began 18 scans and 40 guesses with the bonds half made, and refined the lowest, which it also tried at 24 other places. Another learned potential climbed from 32 copies of the lowest tops. DFT tried 3 of the lowest paths, and a lower one may exist. Moves between sites and conformers are taken to be faster than the step. One calculator jumped between all these structures, which is the likely cause of any warning on its trajectory's energy.", "known_errors": ["Against 15 barriers of small molecules on Ru, Rh, Ir and NiAl, derived from measurements (three are those of functionals that match molecular beams, one of them RPBE), the mean absolute error was 0.41 eV (46% of the mean size) in rev-vdW-DF2, 0.50 (55%) in r²SCAN+rVV10, 0.35 (39%) in optB88-vdW and 0.16 (18%) in RPBE. On average rev-vdW-DF2 put the 7 from the gas 0.56 eV (77%) too low, the 5 splittings on the surface 0.29 eV (31%) too low and the 3 recombinations 0.28 eV (22%) too high. In rev-vdW-DF2, 29 differences between them of over 0.2 eV (0.87 on average) were 58% off, and 86% had the right sign. So rev-vdW-DF2 missed our pass mark (0.2 eV and 25%, with differences under 50% off and 85% right in sign). RPBE met it. Trends between faces are barely tested. No measured case had a halogen, a precursor or a large ligand, or was on Mo or a silicide.", "A random 162 steps were searched again on PET-MAD alone, about three times as hard and from another seed. In rev-vdW-DF2 its top was over 0.1 eV lower (about 14% of a typical barrier) in 24, and that much higher in 11. Only 10 of the lower ones were converged saddles that lead to the products, and those were at most 0.5 eV lower.", "As a test of the program alone, VASP made r²SCAN+rVV10 single points on the same structures for 1099 steps of smaller fragments without spin. Its barriers differed from our DFT code's by a mean 0.004 eV (0.6% of their mean size), and by at most 0.03."], "outcome": "The top is a saddle that was converged on DFT's forces, with a negative curvature along its mode. DFT relaxations from its two sides gave the structures before and after it. Those could stop at 0.05 eV/Å, so either may be a shelf and no true minimum.", "top_above_the_reactants_eV": {"rev-vdW-DF2": 0.65, "r²SCAN+rVV10": 0.82, "optB88-vdW": 0.65, "RPBE": 1.11, "range": "0.46 eV, 57% of their mean size (0.17 eV without RPBE)"}, "top_above_the_free_molecule_eV": {"rev-vdW-DF2": 0.24, "r²SCAN+rVV10": 0.39, "optB88-vdW": 0.12, "RPBE": 1.33, "range": "1.21 eV, 233% of their mean size (0.27 eV without RPBE)", "signs": "agree"}, "reaction_energy_eV": {"rev-vdW-DF2": -0.9, "r²SCAN+rVV10": -1.02, "optB88-vdW": -0.91, "RPBE": -0.62, "range": "0.40 eV, 46% of their mean size (0.12 eV without RPBE)", "signs": "agree"}, "rates": {"about": "By transition-state theory, at kT/h over the highest in free energy of the top and the two sides, with no tunnelling, diffusion or count of equivalent paths. Where two fragments meet, a constant is per site, and is to be multiplied by both coverages. The adsorbate's atoms vibrate harmonically on a rigid slab, with imaginary modes and those under 50 cm⁻¹ raised to that, which understates the entropy of what is loosely bound.", "°C": [200, 300, 400], "forward": {"rev-vdW-DF2_zero_point_change_to_the_top_eV": -0.02, "rev-vdW-DF2_prefactor_over_the_top_at_300_°C_per_s": "9.5e+11", "log10_rate_constant_per_s": {"rev-vdW-DF2": [5.2, 6.4, 7.3], "r²SCAN+rVV10": [3.5, 5.0, 6.0], "optB88-vdW": [5.3, 6.5, 7.3], "RPBE": [0.3, 2.4, 3.8], "range": [5.0, 4.1, 3.5], "range_without_RPBE": [1.8, 1.5, 1.3]}}, "backward": {"rev-vdW-DF2_zero_point_change_to_the_top_eV": -0.01, "rev-vdW-DF2_prefactor_over_the_top_at_300_°C_per_s": "1.7e+12", "log10_rate_constant_per_s": {"rev-vdW-DF2": [-4.2, -1.4, 0.7], "r²SCAN+rVV10": [-7.3, -3.9, -1.5], "optB88-vdW": [-4.3, -1.4, 0.7], "RPBE": [-6.2, -3.0, -0.7], "range": [3.1, 2.5, 2.2], "range_without_RPBE": [3.1, 2.5, 2.2]}}, "from_the_gas": {"about": "Of an ideal gas that is trapped at every collision, and then either leaves or takes this step, on 15 sites a nm².", "collisions_per_site_and_s_at_10_Pa": [6600.0, 6000.0, 5500.0], "log10_chance_per_collision": {"rev-vdW-DF2": [-7.1, -6.4, -6.0], "r²SCAN+rVV10": [-8.7, -7.8, -7.1], "optB88-vdW": [-5.8, -5.4, -5.1], "RPBE": [-18.7, -16.0, -14.1], "range": [12.9, 10.6, 9.0], "range_without_RPBE": [2.9, 2.4, 2.0]}}}, "in_rev-vdW-DF2": {"apart": {"SiCl3CH3*": "no bond to the slab", "SiCl2CH3*": "Si to 1 Si", "Cl*": "Cl to 1 Si"}, "along_the_path": {"before": {"eV_against_the_top_on_the_structures_mesh": -0.68, "parting_Si5–Cl8_Å": 2.06, "bonded": "no bond to the slab"}, "top": {"eV_against_the_top_on_the_structures_mesh": 0.0, "parting_Si5–Cl8_Å": 2.25, "bonded": "Si to 1 Si"}, "after": {"eV_against_the_top_on_the_structures_mesh": -1.5, "parting_Si5–Cl8_Å": 4.2, "bonded": "Si to 1 Si; Cl to 1 Si"}}, "at_the_top": {"bonds_to_the_slab_Å": {"Si5–Si(s)": [2.5]}, "own_bonds_Å": {"C1–H2": 1.1, "C1–H3": 1.1, "C1–H4": 1.1, "C1–Si5": 1.88, "Si5–Cl6": 2.15, "Si5–Cl7": 2.25, "Si5–Cl8": 2.25}, "bader_charge_e": -0.5, "bader_charges_e": {"C1": -0.66, "H2": 0.02, "H3": 0.02, "H4": 0.02, "Si5": 2.22, "Cl6": -0.73, "Cl7": -0.7, "Cl8": -0.7}, "work_function_eV": {"clean": 4.74, "with_it": 5.23}, "largest_move_of_a_slab_atom_Å": 0.15, "wavenumbers_cm-1": "54i 19 39 41 72 92 128 131 183 229 241 280 293 322 414 674 795 811 1231 1400 1401 2952 3039 3043", "structure_Å": "C1 0.00 0.00 4.51; H2 0.90 0.46 4.95; H3 0.00 -1.08 4.72; H4 -0.90 0.45 4.95; Si5 0.00 0.29 2.65; Cl6 0.00 2.44 2.66; Cl7 -2.06 -0.60 2.47; Cl8 2.07 -0.59 2.46; Si(s) 0.00 0.28 0.15"}}, "notes": ["SiCl3CH3* is taken as it lands from the gas, with no full bond from its Si to the slab. A form with one may be much lower, and may be the one in which it lands on another face.", "In RPBE the reactant lies above the free molecule at this structure, so that method's rates here mean little."], "run_times": ["a search for a fragment's poses with the learned potential PET-MAD (116 atoms): 631 s on 16 vCPUs (AMD EPYC).", "a search for a step's saddles with the learned potential PET-MAD (116 atoms): 4,286 s on 16 vCPUs (Intel Xeon).", "rev-vdW-DF2 search for a saddle and its ends in our DFT code, with the learned potential PET-MAD choosing the steps, 2 runs (116 atoms): 730 to 1,006 s each on 16 vCPUs (AMD EPYC).", "rev-vdW-DF2 relaxation of a slab in our DFT code (108 atoms): 33 s on 16 vCPUs (AMD EPYC).", "rev-vdW-DF2 single point on a slab in our DFT code, with a search for lower electronic states, 3 runs (108 to 116 atoms): 26 to 339 s each on 16 vCPUs (AMD EPYC).", "r²SCAN+rVV10 single point on a slab in our DFT code, with a search for lower electronic states, 2 runs (108 to 116 atoms): 154 to 192 s each on 16 vCPUs (AMD EPYC).", "optB88-vdW single point on a slab in our DFT code, with a search for lower electronic states, 2 runs (108 to 116 atoms): 47 to 62 s each on 16 vCPUs (AMD EPYC).", "RPBE single point on a slab in our DFT code, with a search for lower electronic states, 2 runs (108 to 116 atoms): 34 to 168 s each on 16 vCPUs (AMD EPYC, Intel Xeon).", "searches for saddles and their ends with a learned potential, and not DFT (116 atoms): 8 s on one shared H100.", "rev-vdW-DF2 force constants of an adsorbate by finite differences in our DFT code, 2 runs (116 atoms): 411 to 675 s each on 16 vCPUs (AMD EPYC, Intel Xeon)."]}